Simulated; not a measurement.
{"material": "amorphous SiO₂/largely crystalline HfO₂ with an oxide layer of B", "family": "dipole layers between amorphous silica and largely crystalline hafnia", "design": {"dopant": "B", "codopant": null, "share": 50}, "added_cations_1e14_per_cm2": {"B": 7.26}, "method": "Learned potentials made this structure. NEP89 quenched the two films, and PET-MAD relaxed them, and then, with every mass set to 25 u, melted the middle of the stack at 5000 K, held it at 3200 K for 4.5 ps, cooled it to 1400 K in 9 ps and then to 100 K, and relaxed it. r²SCAN at 500 eV (PAW, Γ point, dipole correction) then relaxed it for up to 12 steps, towards 0.12 eV/Å. Atoms tagged 0 stayed where the potentials put them, and those tagged 2 moved as one body. A threshold shift is the vacuum step of a blank, which is the same stack with a layer of HfO₂, less this stack's.", "check_against_measurements": "This method missed its check: for six elements, differences between mean shifts were 0.32 V off, where 0.25 was allowed and predicting no change gives 0.44. That supports a large change's direction, and not its size. The other quantities are unchecked. No measured shift was compared for B.", "limits": "There is no silicon channel, gate metal or fixed charge, and the layer was put at the interface by hand. The potentials have no explicit long-range electrostatics. PET-MAD's energies favour large dipoles more than r²SCAN's do, so it probably exaggerates differences between layers. The slab's free faces can set its gap.", "note": "This is one small glass. Its step scatters by about 0.8 V from glass to glass, so only the mean of many is a prediction. A state's shares are as the DFT code divides it among the atoms, and another division would give other shares.", "caution": "Some of these results are doubtful; see the notes after them.", "zero_of_the_shifts": "The blank only adds HfO₂ to HfO₂, which should shift nothing, yet its vacuum step lies 0.26 ± 0.05 V from that of the stack with no layer, for an unknown cause. So the zero of these shifts is unsure by about that much, and those from the blank were mostly more negative than the measured ones. This layer's mean shift is negative from the blank and positive from the stack with no layer, so the calculation doesn't show which way it moves a threshold.", "threshold_shift_of_all_cells_V": {"mean": -0.07, "standard_error": 0.08, "cells": 127, "mean_from_the_stack_with_no_layer": 0.189}, "r2SCAN": {"vacuum_step_hafnia_less_silica_eV": -0.683, "slab_gap_eV": 4.469, "highest_filled_state_shares": {"O": 0.95, "Si": 0.0, "Hf": 0.04, "B": 0.0}, "lowest_empty_state_shares": {"O": 0.39, "Si": 0.0, "Hf": 0.61, "B": 0.01}, "threshold_shift_V": -1.139, "largest_force_left_eV_per_angstrom": 0.165, "dopants": {"B": {"effective_coordination_number": 2.99, "oxygen_bond_angstrom": 1.377, "share_of_its_oxygens_on_Si": 0.24, "share_of_its_oxygens_on_Hf": 0.62}}, "Si_O_Si_bridges": 42, "oxygens_on_one_Si": 12, "O_O_bonds": 0}, "structure_from_the_learned_potentials": {"cell_angstrom": [10.5, 10.5, 28.0], "elements": "O O Si O O O O O O Si Si Si Si O O Si O Si O O O Si Si O O Si O O Si O O O O Si O Si Si O O Si O O O O O O O O Si O O O Si O O O O Si Si Si Si O Si Si O O O O O Si O O Hf O O Hf O Hf Hf O O O Hf Hf O O Hf O Hf O Hf O O O Hf O Hf O O O O O Hf O O O O O O O O O O O O O O O O Hf O O Hf Hf O O O Hf O O Hf Hf O O O Hf O O Hf Hf O Hf Hf Hf B B O B O O O B O B B O O B O O O B O O", "tags": "11001001010010001110111011101010100111100110100101100101011000010011101021212121212121112222221211111221222211121111211111121122221122221221212211111111111111111111", "positions_angstrom": [[1.193, 1.392, 14.103], [4.266, 8.63, 9.676], [0.344, 5.976, 5.986], [9.718, 9.804, 5.175], [4.474, 1.776, 9.903], [4.152, 6.838, 7.673], [7.251, 0.693, 5.059], [8.019, 3.214, 10.917], [0.529, 8.757, 7.293], [8.373, 9.872, 10.463], [0.458, 9.596, 8.666], [3.5, 6.407, 6.246], [6.027, 5.994, 12.378], [6.832, 5.11, 6.536], [0.654, 3.058, 7.718], [5.507, 4.121, 6.405], [7.083, 10.207, 9.531], [0.555, 5.491, 12.057], [8.059, 5.307, 9.027], [6.113, 8.684, 7.679], [1.794, 1.972, 10.123], [4.101, 2.946, 8.835], [8.311, 4.782, 10.552], [4.323, 5.068, 5.789], [4.225, 0.983, 14.126], [2.988, 9.103, 10.571], [2.736, 8.036, 11.746], [5.189, 3.599, 7.913], [1.495, 1.954, 8.513], [5.562, 2.706, 5.533], [2.286, 3.961, 17.382], [8.28, 10.356, 7.262], [8.777, 0.745, 11.19], [6.818, 10.139, 7.946], [4.544, 0.043, 5.143], [3.196, 1.6, 10.923], [5.702, 1.683, 14.022], [2.977, 2.23, 7.884], [9.612, 9.325, 9.567], [5.759, 1.071, 5.696], [3.595, 9.379, 7.293], [4.597, 5.233, 12.122], [3.666, 4.215, 9.771], [9.48, 6.137, 6.916], [3.37, 2.831, 11.995], [8.721, 3.647, 7.266], [3.735, 7.748, 5.284], [1.699, 9.175, 9.606], [0.486, 8.895, 5.659], [9.811, 5.178, 11.063], [7.185, 5.576, 11.377], [1.92, 6.02, 6.464], [4.563, 8.34, 8.097], [9.271, 2.387, 13.101], [1.916, 9.595, 5.214], [4.102, 1.278, 17.013], [0.292, 7.362, 5.09], [3.414, 4.36, 11.362], [8.151, 1.994, 11.999], [8.717, 0.44, 5.791], [3.476, 9.358, 5.665], [0.119, 4.393, 5.508], [10.071, 3.192, 6.502], [10.101, 1.622, 14.287], [9.642, 1.796, 5.789], [0.574, 0.648, 8.289], [0.644, 7.09, 12.364], [3.192, 0.045, 11.331], [6.725, 1.519, 12.722], [8.234, 5.179, 7.403], [7.934, 8.834, 11.633], [5.866, 0.78, 7.292], [6.639, 5.977, 21.414], [1.244, 0.831, 16.978], [4.89, 7.091, 21.123], [7.75, 6.641, 15.379], [6.638, 4.604, 22.886], [4.86, 4.8, 18.701], [1.392, 3.314, 22.514], [7.063, 8.157, 19.05], [3.141, 4.605, 22.885], [6.187, 0.359, 19.017], [8.39, 8.564, 22.51], [2.729, 1.466, 15.343], [1.393, 9.819, 20.928], [5.632, 9.237, 16.841], [8.414, 4.558, 18.757], [3.094, 1.004, 19.2], [3.139, 5.977, 21.412], [3.14, 9.854, 22.886], [10.14, 0.731, 21.41], [10.14, 4.607, 22.887], [3.14, 2.164, 22.941], [6.64, 7.414, 22.939], [1.357, 10.125, 18.659], [1.392, 4.568, 20.93], [7.931, 9.948, 15.4], [9.939, 6.065, 19.246], [7.75, 2.831, 17.977], [5.489, 3.227, 14.298], [1.974, 6.825, 17.83], [8.388, 4.569, 20.932], [8.39, 3.313, 22.514], [8.261, 5.925, 17.267], [10.14, 2.166, 22.938], [3.139, 7.413, 22.937], [4.89, 1.842, 21.124], [10.14, 7.417, 22.938], [8.251, 0.474, 17.117], [10.453, 8.791, 18.382], [6.483, 5.624, 13.916], [8.388, 9.818, 20.926], [8.474, 8.267, 16.382], [3.779, 8.438, 15.579], [3.076, 8.851, 18.57], [4.822, 2.7, 18.644], [8.39, 7.093, 21.123], [3.103, 5.298, 19.464], [6.636, 5.428, 19.327], [4.815, 4.933, 15.02], [4.408, 7.031, 18.23], [10.239, 3.628, 18.41], [6.364, 1.47, 17.44], [6.64, 0.728, 21.414], [0.852, 4.893, 15.797], [6.521, 0.987, 15.302], [10.139, 9.857, 22.88], [1.391, 8.564, 22.51], [4.89, 9.815, 20.929], [1.392, 1.845, 21.123], [9.824, 1.811, 17.553], [1.292, 5.119, 18.688], [4.891, 4.566, 20.928], [6.641, 2.164, 22.94], [6.641, 9.855, 22.885], [4.891, 8.561, 22.513], [2.843, 3.507, 15.189], [8.39, 1.845, 21.123], [3.14, 0.728, 21.414], [8.837, 7.713, 18.345], [1.39, 7.094, 21.122], [5.334, 8.967, 18.883], [10.139, 5.979, 21.414], [4.891, 3.313, 22.512], [7.16, 8.307, 12.616], [3.078, 7.564, 14.759], [5.37, 4.571, 16.801], [5.051, 8.214, 16.092], [10.345, 0.844, 19.266], [2.063, 8.103, 14.002], [7.54, 8.376, 13.961], [1.975, 4.145, 16.076], [0.51, 4.675, 13.458], [3.094, 7.504, 18.174], [1.801, 7.748, 12.704], [9.857, 2.44, 15.658], [1.988, 5.082, 11.441], [0.072, 5.122, 14.668], [5.744, 7.077, 15.801], [3.351, 6.245, 14.682], [9.41, 5.808, 14.754], [3.903, 1.689, 18.345], [5.995, 7.62, 12.31], [9.402, 0.144, 14.415]]}, "structure_after_r2SCAN": {"cell_angstrom": [10.5, 10.5, 28.0], "elements": "O O Si O O O O O O Si Si Si Si O O Si O Si O O O Si Si O O Si O O Si O O O O Si O Si Si O O Si O O O O O O O O Si O O O Si O O O O Si Si Si Si O Si Si O O O O O Si O O Hf O O Hf O Hf Hf O O O Hf Hf O O Hf O Hf O Hf O O O Hf O Hf O O O O O Hf O O O O O O O O O O O O O O O O Hf O O Hf Hf O O O Hf O O Hf Hf O O O Hf O O Hf Hf O Hf Hf Hf B B O B O O O B O B B O O B O O O B O O", "tags": "11001001010010001110111011101010100111100110100101100101011000010011101021212121212121112222221211111221222211121111211111121122221122221221212211111111111111111111", "positions_angstrom": [[0.939, 1.501, 13.907], [4.258, 8.635, 9.672], [0.344, 5.976, 5.986], [9.718, 9.804, 5.175], [4.464, 1.82, 9.887], [4.152, 6.838, 7.673], [7.251, 0.693, 5.059], [7.828, 3.29, 10.776], [0.529, 8.757, 7.293], [8.354, 9.946, 10.456], [0.458, 9.596, 8.666], [3.5, 6.407, 6.246], [5.97, 6.132, 12.254], [6.832, 5.11, 6.536], [0.654, 3.058, 7.718], [5.507, 4.121, 6.405], [7.059, 10.243, 9.522], [0.478, 5.545, 11.972], [8.013, 5.379, 8.987], [6.113, 8.684, 7.679], [1.785, 1.986, 10.1], [4.069, 2.959, 8.802], [8.237, 4.841, 10.501], [4.323, 5.068, 5.789], [4.035, 1.164, 13.973], [2.985, 9.128, 10.566], [2.716, 8.088, 11.76], [5.189, 3.599, 7.913], [1.494, 1.948, 8.497], [5.562, 2.706, 5.533], [2.407, 4.5, 17.206], [8.28, 10.356, 7.262], [8.672, 0.847, 11.175], [6.818, 10.139, 7.946], [4.544, 0.043, 5.143], [3.185, 1.64, 10.904], [5.453, 1.944, 13.84], [2.974, 2.198, 7.848], [9.606, 9.39, 9.579], [5.759, 1.071, 5.696], [3.595, 9.379, 7.293], [4.55, 5.382, 11.938], [3.564, 4.24, 9.682], [9.48, 6.137, 6.916], [3.346, 2.91, 11.93], [8.721, 3.647, 7.266], [3.735, 7.748, 5.284], [1.698, 9.17, 9.597], [0.486, 8.895, 5.659], [9.758, 5.141, 10.988], [7.175, 5.714, 11.318], [1.92, 6.02, 6.464], [4.563, 8.34, 8.097], [9.053, 2.627, 12.986], [1.916, 9.595, 5.214], [3.896, 1.701, 16.844], [0.292, 7.362, 5.09], [3.367, 4.431, 11.28], [7.972, 2.113, 11.901], [8.717, 0.44, 5.791], [3.476, 9.358, 5.665], [0.119, 4.393, 5.508], [10.071, 3.192, 6.502], [9.872, 1.829, 14.162], [9.642, 1.796, 5.789], [0.574, 0.648, 8.289], [0.553, 7.164, 12.146], [3.191, 0.08, 11.298], [6.528, 1.667, 12.603], [8.234, 5.179, 7.403], [7.914, 8.9, 11.608], [5.866, 0.78, 7.292], [6.48, 6.402, 21.206], [1.114, 1.088, 16.77], [4.731, 7.515, 20.916], [7.706, 6.996, 15.25], [6.479, 5.029, 22.679], [4.664, 5.181, 18.497], [1.233, 3.738, 22.307], [6.832, 8.604, 18.893], [2.982, 5.029, 22.677], [5.9, 0.825, 18.648], [8.231, 8.988, 22.302], [2.467, 1.634, 15.168], [1.234, 10.244, 20.72], [5.563, 9.415, 16.504], [8.294, 4.972, 18.602], [2.885, 1.356, 19.017], [2.98, 6.402, 21.204], [2.98, 10.279, 22.678], [9.981, 1.155, 21.202], [9.981, 5.032, 22.679], [2.981, 2.588, 22.733], [6.481, 7.838, 22.731], [1.19, 10.478, 18.477], [1.232, 4.993, 20.723], [7.567, 10.294, 15.395], [9.8, 6.476, 19.062], [7.681, 3.228, 17.883], [5.206, 3.507, 13.962], [1.791, 7.258, 17.566], [8.229, 4.993, 20.724], [8.231, 3.738, 22.306], [8.133, 6.32, 17.126], [9.981, 2.59, 22.731], [2.98, 7.838, 22.729], [4.731, 2.267, 20.916], [9.981, 7.841, 22.73], [7.996, 0.919, 16.974], [10.246, 9.174, 18.288], [6.452, 5.816, 13.8], [8.229, 10.243, 20.718], [8.321, 8.646, 16.286], [3.681, 8.519, 15.382], [2.944, 9.226, 18.334], [4.528, 3.108, 18.553], [8.23, 7.518, 20.915], [2.941, 5.802, 19.261], [6.458, 5.8, 19.098], [4.854, 5.15, 14.953], [4.244, 7.382, 17.886], [10.134, 4.04, 18.187], [6.105, 2.159, 17.206], [6.481, 1.152, 21.206], [0.742, 5.182, 15.754], [6.268, 1.469, 15.212], [9.98, 10.281, 22.672], [1.232, 8.988, 22.303], [4.731, 10.24, 20.722], [1.232, 2.27, 20.916], [9.582, 2.206, 17.406], [1.157, 5.548, 18.433], [4.732, 4.991, 20.721], [6.482, 2.588, 22.732], [6.482, 10.279, 22.678], [4.732, 8.986, 22.305], [2.54, 3.617, 15.059], [8.231, 2.269, 20.915], [2.981, 1.153, 21.207], [8.636, 8.12, 18.246], [1.231, 7.518, 20.914], [5.148, 9.455, 18.609], [9.98, 6.404, 21.207], [4.732, 3.737, 22.304], [7.029, 8.482, 12.548], [2.942, 7.597, 14.67], [5.483, 4.462, 16.668], [4.942, 8.304, 15.932], [10.206, 1.25, 19.061], [1.853, 8.036, 13.952], [7.282, 8.666, 13.904], [1.901, 4.441, 15.944], [0.392, 4.848, 13.43], [2.943, 7.887, 17.896], [1.692, 7.776, 12.617], [9.737, 2.735, 15.498], [1.927, 5.111, 11.413], [-0.036, 5.369, 14.612], [5.639, 7.134, 15.708], [3.259, 6.279, 14.638], [9.34, 6.117, 14.654], [3.681, 2.07, 18.174], [5.906, 7.754, 12.178], [9.042, 0.434, 14.346]]}, "notes_on_the_results": {"known_limit": "The melt's height was fixed by an assumed volume for each oxide, mostly near its crystal's, so the added thickness largely repeats that input, and says little about which volumes suit a glass. Also, the blank's own HfO₂ opens about two Si–O–Si bridges a cell, and leaves about four more oxygens on one Si, so a gain in bridges against the blank needn't mean that a layer makes any. "}, "run_times": ["melt and quench of 2 cells with the learned potential PET-MAD, 64 runs (164 atoms): 2,351 to 4,803 s each on 4 vCPUs (AMD EPYC, Intel Xeon).", "r²SCAN relaxation, 128 runs (164 atoms): 96 to 655 s each on 16 vCPUs (AMD EPYC, Intel Xeon).", "HSE06 single point, 4 runs (164 atoms): 414 to 902 s each on 16 vCPUs (AMD EPYC, Intel Xeon)."]}